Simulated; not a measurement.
{"formula": "Sc2Rh3In2", "space_group": "R-3m", "property": "relaxed structure and formation energy", "method": {"name": "r²SCAN", "program": "dft", "known_error": "On alloys and other crystals with few anions or none in our tests, it missed measured formation enthalpies by 0.05 eV per atom and volumes by 1.5% on average. Its competing phases and elements may have used any of our builds. Put on one zero, their energies agreed within 0.13 meV per atom in nine of ten, but about one magnetic run in fifty ended in another state."}, "notes": ["A learned potential took the relaxation's first steps, and DFT finished it. No distortion of lower symmetry was looked for, except any that an order of spins or orbitals brings, so the crystal may be unstable against one.", "The hull is built from a list of measured and predicted phases of these elements, in the same method. Most of those were relaxed by a learned potential and then loosely by DFT, which in a few left the potential's cell as it was.", "In our tests the cohesive energies of 22 transition metals missed by 0.4 eV per atom on average, and a compound carries its elements' errors in proportion.", "The states at the Fermi level are averaged over about 0.1 eV.", "A label such as Rh1 counts that element's sites, in the structure's order.", "The formation energy is relative to hcp Sc (ferromagnetic in r²SCAN, unlike the real metal; the moments lower that metal by about 40 meV per Sc atom), fcc Rh and tetragonal In.", "Our list of phases has no other structure of this formula, so none was compared."], "structure": {"cell": {"a": 4.515, "c": 21.713}, "sites": [["Sc", "6c", 0, 0, 0.3803], ["Rh", "3a", 0, 0, 0], ["Rh", "6c", 0, 0, 0.255], ["In", "6c", 0, 0, 0.1283]], "relaxed_in": "r²SCAN", "before_relaxation": {"source": "a calculated one from the Alexandria database", "space_group": "R-3m", "cell": {"a": 4.545, "c": 21.912}, "sites": [["Sc", "6c", 0, 0, 0.3802], ["Rh", "3a", 0, 0, 0], ["Rh", "6c", 0, 0, 0.2552], ["In", "6c", 0, 0, 0.1283]]}}, "values": {"formation_energy_eV_per_atom": -0.816, "energy_above_hull_meV_per_atom": 67, "cohesive_energy_eV_per_atom": 4.98, "band_gap_eV": 0.0, "states_at_fermi_level_per_eV_per_atom": 0.47, "unenhanced_sommerfeld_coefficient_mJ_per_K2_per_mol_of_atoms": 1.1, "density_g_per_cm3": 8.17, "volume_Å3_per_atom": 18.25, "magnetic_order": "none", "dimensions_of_bonding": 3, "is_polar": false, "nearest_neighbours_Å": {"Sc–Rh": 2.69, "Rh–In": 2.75}, "neighbours": {"Sc": "7 Rh (3 at 2.69, 1 at 2.72 and 3 at 2.80 Å), 3 In at 3.15 Å and 3 Sc at 3.31 Å", "Rh1": "2 In at 2.79 Å, 6 Sc at 2.80 Å and 6 Rh at 3.11 Å", "Rh2": "4 Sc (3 at 2.69 and 1 at 2.72 Å), 4 In (1 at 2.75 and 3 at 2.82 Å) and 3 Rh at 3.11 Å", "In": "5 Rh (1 at 2.75, 1 at 2.79 and 3 at 2.82 Å), 3 In at 3.09 Å and 3 Sc at 3.15 Å"}, "lowest_mixture_of_other_formulas": [{"formula": "ScRh2In", "space_group": "Fm-3m", "share_of_atoms": 0.762, "formation_energy_eV_per_atom": -0.926, "structure_is_from": "the Materials Project"}, {"formula": "Sc5Rh2In4", "space_group": "Pbam", "share_of_atoms": 0.131, "formation_energy_eV_per_atom": -0.769, "structure_is_from": "the Materials Project"}, {"formula": "Sc3Rh2In4", "space_group": "P-6", "share_of_atoms": 0.107, "formation_energy_eV_per_atom": -0.726, "structure_is_by_analogy": true}], "energy_above_that_mixture_meV_per_atom": 67}, "notes_on_the_results": {"notes": ["No lower state came from starting with parallel spins."]}, "run_times": {"relaxation_and_ground_state": ["The learned potential PET-MAD, first guess at the structure, which DFT may not use (7 atoms): 11 s on 4 vCPUs (AMD EPYC).", "r²SCAN single point, 5 runs (7 atoms): from 5 s (256 k-points, light settings) to 13 s (864 k-points) on 4 vCPUs (AMD EPYC), summing to 46 s.", "r²SCAN relaxation (7 atoms, 320 k-points, 5 steps): 15 s on 4 vCPUs (AMD EPYC).", "r²SCAN single point with band energies (7 atoms, 392 k-points, bands at 180 k-points): 16 s on 4 vCPUs (AMD EPYC).", "Together these used 5.9 vCPU-minutes."]}}